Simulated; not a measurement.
{"formula": "CaFe2Si2", "space_group": "I4/mmm", "property": "Bader charges", "method": {"name": "r²SCAN, with Bader's analysis of the density", "program": "our DFT code", "known_error": "In our tests on over 100 crystals, our DFT code's and VASP's mean charges of an element differed by 0.01 e in the median, and by about 0.3 e at most, in perchlorates, where our DFT code's match a calculation with all the electrons."}, "notes": ["A Bader charge is not an oxidation state: in a salt it's usually smaller, and in an alloy it also counts how the atoms share the space.", "Our own script averages the atoms' charges, and gives any maximum of the density on a bond between two like atoms of a non-metal or metalloid to those atoms.", "Electrons between the atoms, as in an electride, count as an atom's unless the density has a maximum there.", "The remaining notes are on the crystal's structure and ground state.", "r²SCAN puts the magnetic metals Cr, Fe and Co too low in energy beside many of their compounds, so one that has been made can seem unstable, most of all where that element is among its competing phases.", "r²SCAN can give a metal moments that are too large, or that the real one lacks, and can choose the wrong order."], "caution": "The crystal's structure or ground state is in some doubt; see the notes after the results.", "structure": {"cell": {"a": 3.896, "c": 10.415}, "sites": [["Ca", "2a", 0, 0, 0], ["Fe", "4d", 0, 0.5, 0.25], ["Si", "4e", 0, 0, 0.3796]], "relaxed_in": "r²SCAN", "starting_structure": "a calculated one from the Materials Project"}, "values": {"mean_charges_e": {"Ca": 1.36, "Fe": 0.0, "Si": -0.68}, "mean_basin_volumes_Å3": {"Ca": 12.5, "Fe": 14.0, "Si": 19.3}}, "ground_state": {"method": "r²SCAN", "program": "our DFT code", "energy_above_hull_meV_per_atom": 33, "magnetic_order": "antiferromagnetic"}, "notes_on_the_results": {"notes": ["The remaining notes are on the crystal's structure and ground state.", "In its magnetic order, a distortion strains the crystal by up to 1.4% and shifts atoms by up to 0.08 Å, which is averaged out in the structure that is given."]}, "run_times": {"this_property": ["Our DFT code, r²SCAN single point with Bader charges (10 atoms, 1,152 k-points, spin-polarised): 45 s on 16 vCPUs (AMD EPYC)."]}}